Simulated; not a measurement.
{"property": "formation energy and charge levels of a defect in a 2D semiconductor or insulator", "host": "monolayer ZrS₂ (1T)", "formula": "ZrS2", "defect": "F on a site of S", "symbol": "F_S", "series": ["Atoms on a site of S, in monolayer ZrS₂, with what is put in changing", "Monolayers with F on the site of an anion, with the host changing"], "method": "Plane-wave PAW DFT in our DFT code, on a free-standing monolayer that repeats only in its plane, with no symmetry and no vibrations. r²SCAN+rVV10 made 43 rough relaxations in a cell of 36 sites at one k-point, from different sites, remade bonds, random moves and net spins, and from the lowest neutral shapes among 120 relaxations in the learned potential PET-MAD and in another. r²SCAN+rVV10 relaxed the lowest few at each charge in the main cell of 108 sites at Γ, and HSE06, which has no dispersion here, relaxed the lowest few of those, and each charge's shape at the next. r²SCAN+rVV10 also tried HSE06's lowest. rev-vdW-DF2 relaxed only r²SCAN+rVV10's lowest, or failing that HSE06's. Each of these three functionals has its own lattice, which is held. Forces were brought under 0.025 eV/Å. The charges from −2 to +2 were tried. The screened hybrid is a single point on HSE06's structure. It is r²SCAN with a share of exact exchange that follows the sheet's calculated screening, from 9% at short range to 100% at long range. Spin–orbit coupling is only in the values that name it, which are single points with any moment along the normal. Each listed charge's lowest state in the main cell was tested by our DFT code's search for lower electronic states. A charged cell is corrected to a lone defect by our own form of the dielectric-slab correction (after Komsa and others, Phys. Rev. X 4, 031044), with r²SCAN+rVV10's static polarisabilities and the far atoms' potentials.", "lab_check_and_known_error": "This kind missed its lab check for levels, sites and ionisation energies, and passed it for the type of doping. The levels were measured by tunnelling in Mo and W dichalcogenides on substrates, while these sheets are free, and are themselves uncertain by 0.1 to 0.35 eV. With spin–orbit shifts added, HSE06's one-electron levels missed 21 measured depths by 0.30 eV on average (14% of the gap, against a mark of 10%), mostly by being shallower, and ordered 87% of clearly different pairs rightly. Its charge transition levels missed 12 by 0.29 eV (15%), the screened hybrid's by 0.27 (14%), and both ordered only 55% rightly. HSE06 had the measured type of doping in 24 of 26 cases, and the site, shape or spin in 10 of 14, some of them measured on thicker crystals, and two hosts' ionisation energies missed by 3% on average. Before doubtful measurements were set aside those were 25 of 29, 10 of 15 and, for three hosts, 6%. No formation energy was checked against a measurement. In r²SCAN+rVV10, and mostly in Mo and W dichalcogenides, a cell about twice as large moved formation energies and levels by 0.02 eV on average (under 1% of the mean energy or gap), though a shallow carrier's can move by 0.2. In that functional VASP repeated 49 formation energies to 0.02 eV on average (0.7% of their mean size), and 99 levels to under 0.01 eV (0.3% of the gap). In 59 cases from across this kind, a search with three times the starts found an HSE06 state that was over 0.1 eV lower (4% of a typical gap) at 10 of 195 charges, by up to 0.85 eV, though at none in a Mo or W dichalcogenide.", "definitions": "A defect counts as named while its guests stay near their sites and no other atom leaves its own by most of a bond. Other defects of the same atoms, such as swaps, weren't searched in full. Charge transition levels are thermodynamic, between the lowest shapes and spins found at each charge, and include the weakly screened energy of charging a sheet in vacuum. Of the band gaps, only the screened hybrid's and G₀W₀'s have that energy too, so a level just beyond another method's edge (a negative depth) can be inside a free sheet's gap. The screened hybrid's depths can be a few tenths of an eV too large, as its gap is mostly wider than G₀W₀'s and lacks spin–orbit coupling. A substrate or a dielectric would narrow the gap, and make donors and acceptors shallower. A carrier spreads over the cell if its mean weight on the outer half of the atoms is over 60% of that on all. A charge that is only such a carrier isn't counted, and a method that doesn't hold a charge has no value for its levels. A defect that is positive at mid-gap acts as a donor, and one that is negative as an acceptor, while a neutral one may still be a deep trap. There two charges are given where a level lies within 0.1 eV, and a neutral defect's spread carrier counts as given up. The screening length is 2π times the in-plane polarisability. One-electron levels are Kohn–Sham eigenvalues above that method's valence band, aligned by the far atoms with no charge correction. They're among the ten bands on either side of the last filled one, less those that spread over the cell. Without spin or spin–orbit coupling each holds two electrons. HSE06's solid reservoirs have r²SCAN+rVV10's cells, which are scaled to its own minimum unless they hold layers, chains or molecules. In a limit that is rich in one of the host's elements, the monolayer sets the other's, and no further compound is considered. A method in which the monolayer is unstable against its elements has no such limits. Heights count from the bent sheet, and nearest atoms are in Å from the defect's middle, with z along the normal. Moments are Hirshfeld's. A small v is a vacancy.", "notes": ["At the charge +2, r²SCAN+rVV10 didn't hold a further hole at the defect.", "At the charge -1, r²SCAN+rVV10 didn't hold a further electron at the defect.", "At the charge -2, r²SCAN+rVV10 didn't hold a further electron at the defect."], "host_values": {"lattice_constants_Å": {"HSE06": [3.678], "r²SCAN+rVV10": [3.678], "rev-vdW-DF2": [3.664]}, "bonds_in_HSE06_Å": {"Zr–S": [2.56]}, "band_gap_eV": {"HSE06": 2.05, "screened hybrid": 2.86, "r²SCAN+rVV10": 1.54, "rev-vdW-DF2": 1.14, "r²SCAN+rVV10 with spin–orbit coupling": 1.49, "G₀W₀ from r²SCAN, on HSE06's structure": 2.77}, "valence_band_from_the_vacuum_eV": {"HSE06": -7.11, "screened hybrid": -7.51, "r²SCAN+rVV10": -6.8, "rev-vdW-DF2": -6.59, "r²SCAN+rVV10 with spin–orbit coupling": -6.76}, "static_screening_length_in_r²SCAN+rVV10_Å": 122.3, "carriers_trapped_by_the_perfect_sheet": {"about": "In the same cells and methods, the sheet with no defect was searched for a pair of holes or of electrons that traps itself, from joined atoms and broken bonds, and in HSE06 for a single carrier, from a few distortions. A positive depth means that they are lower trapped than in the band, and a negative one that the state is metastable. No barrier to trapping was calculated, and none of this was checked against a measurement.", "states": [{"carriers": "two holes", "structure_in_HSE06": "Of the host's atoms, these have drawn together: S–S from 3.68 to 2.08 Å. Of the host's atoms, these have drawn apart: S–Zr from 2.56 to 3.67 Å (×2). The sheet bends by 0.3 Å across the cell.", "transition": "(+2/0)", "above_the_valence_band_eV": {"HSE06": -0.04, "screened hybrid": 0.24, "r²SCAN+rVV10": -0.44}}]}, "formation_energy_eV_per_formula_unit": {"HSE06": -5.29, "r²SCAN+rVV10": -5.19, "rev-vdW-DF2": -4.7}}, "formation_energy_when_neutral_eV": {"caution": "Some of these results are doubtful; see the notes after them.", "from F₂ gas and α-S": {"HSE06": -1.96, "r²SCAN+rVV10": -2.29, "rev-vdW-DF2": -2.36}, "on the two limits": "They are lower bounds, since a guest's own compounds with the host's elements may form first, which can raise them by several eV.", "Zr-rich, with F from F₂ gas": {"HSE06": -4.6, "r²SCAN+rVV10": -4.89, "rev-vdW-DF2": -4.71}, "S-rich, with F from F₂ gas": {"HSE06": -1.96, "r²SCAN+rVV10": -2.29, "rev-vdW-DF2": -2.36}, "notes_on_the_results": {"caution": ["A carrier spreads over the cell, so this value depends on the cell's size. In r²SCAN+rVV10 it moves by +0.09 eV from Γ to the zone's boundary."]}}, "charge_with_the_Fermi_level_at_mid_gap": {"HSE06": "+1", "screened hybrid": "+1", "r²SCAN+rVV10": "+1", "rev-vdW-DF2": "+1"}, "charges_stable_within_the_gap": {"HSE06": [1, 0], "screened hybrid": [1, 0]}, "charge_transition_levels": [{"transition": "(+1/0)", "caution": "Some of these results are doubtful; see the notes after them.", "from_the_vacuum_eV": {"HSE06": -5.27, "screened hybrid": -5.27, "r²SCAN+rVV10": -5.44, "rev-vdW-DF2": -5.63, "r²SCAN+rVV10 with spin–orbit coupling": -5.44}, "above_the_valence_band_eV": {"HSE06": 1.84, "screened hybrid": 2.24, "r²SCAN+rVV10": 1.36, "rev-vdW-DF2": 0.96, "r²SCAN+rVV10 with spin–orbit coupling": 1.32}, "below_the_conduction_band_eV": {"HSE06": 0.21, "screened hybrid": 0.62, "r²SCAN+rVV10": 0.18, "rev-vdW-DF2": 0.17, "r²SCAN+rVV10 with spin–orbit coupling": 0.18}, "notes_on_the_results": {"caution": ["A carrier spreads over the cell, so this is a shallow, band-like level whose depth is mostly set by the cell's size, above all in the screened hybrid. In r²SCAN+rVV10 it moves by +0.05 eV from Γ to the zone's boundary."]}}], "agreement_of_the_methods": "HSE06, r²SCAN+rVV10 and rev-vdW-DF2 agree on the sign of the formation energy from the elements, and span 0.40 eV, or 17% of the largest. HSE06, screened hybrid, r²SCAN+rVV10 and rev-vdW-DF2 agree on its charge at mid-gap. From the vacuum, the 4 functionals' (+1/0) levels span 0.36 eV, or 18% of HSE06's gap.", "states": [{"charge": 1, "method": "HSE06", "net_spin_μB": 0, "structure": "One F lies 0.72 Å inwards from a site of S, with 3 Zr at 2.33 and 2.35 (×2) Å. The sheet bends by 0.2 Å across the cell.", "Bader_charges_e": ["F -0.84"], "one_electron_levels_in_the_gap_eV": {"HSE06": [], "r²SCAN+rVV10 with spin–orbit coupling": []}, "charge_correction_eV": 0.44, "nearest_atoms": ["F 0.00 0.00 0.53", "Zr 0.00 -2.18 -0.30", "Zr 1.90 1.10 -0.31", "Zr -1.90 1.10 -0.31", "S 1.88 -1.08 -1.66", "S -1.88 -1.08 -1.66", "S 0.00 2.17 -1.66", "S -1.79 3.08 1.27", "S 1.79 3.08 1.27", "S 3.56 0.02 1.27", "S -3.56 0.02 1.27", "S 1.77 -3.08 1.27", "S -1.77 -3.08 1.27"]}, {"charge": 0, "method": "HSE06", "net_spin_μB": 1, "structure": "One F lies 0.71 Å inwards from a site of S, with 3 Zr at 2.32 and 2.36 (×2) Å. The sheet bends by 0.2 Å across the cell.", "Bader_charges_e": ["F -0.84"], "electrons_spread_over_the_cell": 1, "one_electron_levels_in_the_gap_eV": {"HSE06": [], "r²SCAN+rVV10 with spin–orbit coupling": []}, "nearest_atoms": ["F 0.00 0.00 0.55", "Zr 0.00 -2.17 -0.28", "Zr -1.90 1.11 -0.30", "Zr 1.91 1.11 -0.29", "S 1.88 -1.07 -1.64", "S -1.87 -1.07 -1.66", "S 0.01 2.18 -1.65", "S -1.79 3.08 1.28", "S 1.80 3.09 1.28", "S 1.77 -3.08 1.29", "S 3.57 0.03 1.29", "S -3.56 0.03 1.27", "S -1.77 -3.08 1.28"]}], "run_times": ["r²SCAN+rVV10 single point in our DFT code (36 atoms): 11 s on 4 vCPUs (AMD EPYC).", "r²SCAN+rVV10 rough relaxations of the search, up to eight in turn, in our DFT code, 12 runs (36 atoms): 58 to 2,969 s each on 4 vCPUs (AMD EPYC, Intel Xeon).", "relaxations with a learned potential, and not DFT (36 atoms): 10 s on one shared H100.", "relaxations with the learned potential PET-MAD, and not DFT (36 atoms): 117 s on 16 vCPUs (AMD EPYC).", "r²SCAN+rVV10 single point in our DFT code, 4 runs (108 atoms): 44 to 83 s each on 16 vCPUs (AMD EPYC, Intel Xeon).", "r²SCAN+rVV10 relaxation in our DFT code, 5 runs (108 atoms): 57 to 456 s each on 16 vCPUs (AMD EPYC, Intel Xeon).", "HSE06 single point in our DFT code (108 atoms): 15 s on one H200.", "HSE06 relaxation in our DFT code, 2 runs (108 atoms): 162 to 584 s each on 16 vCPUs (AMD EPYC, Intel Xeon).", "HSE06 search for a lower electronic state in our DFT code (108 atoms): 1,878 s on 16 vCPUs (Intel Xeon).", "r²SCAN+rVV10 search for a lower electronic state in our DFT code, 2 runs (108 atoms): 288 to 393 s each on 16 vCPUs (Intel Xeon).", "screened hybrid single point in our DFT code (108 atoms): 37 s on one H200.", "screened hybrid single point with a search for a lower electronic state in our DFT code, 2 runs (108 atoms): 42 to 161 s each on one H200.", "rev-vdW-DF2 single point in our DFT code (108 atoms): 35 s on 16 vCPUs (AMD EPYC).", "rev-vdW-DF2 relaxation with a search for a lower electronic state in our DFT code, 2 runs (108 atoms): 75 to 158 s each on 16 vCPUs (AMD EPYC).", "r²SCAN+rVV10 spin–orbit single point in our DFT code (108 atoms): 15 s on one H200.", "r²SCAN+rVV10 spin–orbit single point with a search for a lower electronic state in our DFT code, 2 runs (108 atoms): 17 to 34 s each on one H200.", "HSE06 search for a lower electronic state in our DFT code, in which at least one calculation stopped for want of memory (108 atoms): 1,256 s on 16 vCPUs (Intel Xeon).", "HSE06 search for a lower electronic state in our DFT code (108 atoms): 51 s on one H200."]}